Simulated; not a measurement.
{"material": "AlSb/Hg₀.₁₈₇₅Cd₀.₈₁₂₅Se on GaSb(110)", "family": "junctions between semiconductors of different families", "design": {"substrate": "GaSb", "face": "110", "first": "AlSb", "second": "Hg0.1875Cd0.8125Se"}, "junction": "AlSb/Hg₀.₁₈₇₅Cd₀.₈₁₂₅Se on GaSb(110)", "substrate": "GaSb", "face": "110", "method": "VASP. Each layer is strained to the substrate's lattice and relaxed in r²SCAN+rVV10. Its band edges are HSE06's, plus the shift that spin–orbit coupling gives the valence edge in r²SCAN. A superlattice of the two, relaxed in r²SCAN, lines them up. An alloy's conduction edge is the centre of its lowest unfolded valley. Its valence edge comes from the centre of its cell's three top levels, split again by the standard three-band formula, with its parents' calculated splitting under this strain and the cell's own strength of spin–orbit coupling.", "check_against_measurements": {"summary": "Against 14 measured junctions between families, the barrier for holes missed by 0.38 eV on average and by up to 0.75. Ten have germanium or its tin alloy as one side, six of them from one laboratory, and all ten steps came out too large in size. Only two join a III–V to a II–VI, and both came out about 0.2 eV too small. The other two, with silicon and copper chloride, came out 0.6 eV too small, and silicon-rich layers were left out of these rules after that was seen. Ten were measured on (001), where the offset depends on the interface's make-up, and all were calculated on (110). Barriers for electrons missed by 0.34 on average, their changes were no better than predicting none, and the gaps weren't scored.", "properties": {"barrier for holes": {"bar": "missed, with values 0.38 eV off on average against a bar of 0.34, though its error in a change is 0.17 where predicting no change has 0.49", "least_change_taken_as_resolved": "0.65 eV"}}, "failed": {"barrier for electrons": "an error in a change of 0.34 eV, against a bar of 0.17 and 0.33 for predicting no change"}}, "limits": "The atoms are at rest and the interfaces abrupt. Each layer is taken as coherent and uniform, whether or not it could be grown so. This method's gaps are mostly too small, by up to about 0.3 eV in cubic III–V compounds, 0.5 in cubic II–VI ones and 0.9 in ZnO, so it can close a narrow gap that is really open. Real interfaces between families mix and dope each other, which is left out. Against the centre of the top levels in cells of 256 atoms, in r²SCAN without spin–orbit coupling, an alloy's valence edge was mostly within 0.04 eV, but up to 0.12 too low in alloys of very unlike anions, whose highest, partly localised level lay up to 0.18 above it. The small cell also mixes the valleys, so the conduction edge can lie 0.3 eV above the cell's lowest level, and is then uncertain by about 0.1.", "definition": "A barrier is the step in energy that a carrier meets in passing from the first layer into the second, as the mean of the superlattice's two interfaces. For electrons it is the second layer's conduction edge less the first's, and for holes the first layer's valence edge less the second's.", "barriers_eV": {"HSE06": {"electrons": -1.374, "holes": 0.889}, "HSE06 with spin–orbit coupling": {"electrons": -1.374, "holes": 0.979}}, "alignment_as_calculated": "of type II, with electrons in the second layer and holes in the first, whose edges lie 0.06 eV apart (within the method's error of touching)", "first_layer": {"material": "AlSb", "cell": "four atoms", "unstrained_a_by_Vegards_law_A": 6.165, "mean_strain_in_plane_percent": -0.91, "strain_along_growth_axis_percent": 0.58, "mean_tensile_stress_in_plane_GPa": -1.1, "mean_bond_lengths_A": {"Al–Sb": 2.659}, "band_gap_eV": {"HSE06": 1.627, "HSE06 with spin–orbit coupling": 1.433}, "HSE06_valleys_above_conduction_edge_eV": {"X": [0.08, 0.08, -0.0], "Δ": [0.07, 0.07, 0.0], "L": [0.34, 0.34, 0.2, 0.2], "Γ": [0.64]}, "r2SCAN_splitting_of_top_two_valence_bands_eV": 0.077, "structure_before_relaxing": {"cell_A": [[4.32, 0.0, 0.0], [0.0, 6.109, 0.0], [0.0, 0.0, 4.383]], "symbols": ["Al", "Sb", "Al", "Sb"], "positions_A": [[0.0, 0.0, 1.096], [0.0, 1.527, 3.287], [2.16, 3.054, 3.287], [2.16, 4.582, 1.096]]}, "structure_after_relaxing": {"cell_A": [[4.32, 0.0, 0.0], [0.0, 6.109, 0.0], [0.0, 0.0, 4.385]], "symbols": ["Al", "Sb", "Al", "Sb"], "positions_A": [[-0.0, 0.007, 1.096], [0.0, 1.52, 3.288], [2.16, 3.062, 3.288], [2.16, 4.575, 1.096]]}}, "second_layer": {"material": "Hg0.1875Cd0.8125Se", "cell": "one special quasirandom structure of 32 atoms", "unstrained_a_by_Vegards_law_A": 6.124, "mean_strain_in_plane_percent": -0.24, "strain_along_growth_axis_percent": 0.23, "mean_tensile_stress_in_plane_GPa": -0.2, "mean_bond_lengths_A": {"Cd–Se": 2.645, "Hg–Se": 2.667}, "band_gap_eV": {"HSE06": 1.143, "HSE06 with spin–orbit coupling": 1.038}, "HSE06_valleys_above_conduction_edge_eV": {"Γ": [0.0], "L": [1.88, 1.88, 1.86, 1.86], "X": [2.75, 2.75, 2.74], "Δ": [2.84, 2.84, 2.81]}, "splitting_of_top_two_valence_bands_from_its_parents_under_this_strain_eV": 0.014, "small_cells_own_highest_level_above_the_valence_edge_eV": 0.003, "structure_before_relaxing": {"cell_A": [[8.639, 0.0, 0.0], [0.0, 12.218, 0.0], [0.0, 0.0, 8.673]], "symbols": ["Hg", "Se", "Cd", "Se", "Cd", "Se", "Cd", "Se", "Hg", "Se", "Cd", "Se", "Cd", "Se", "Cd", "Se", "Cd", "Se", "Cd", "Se", "Cd", "Se", "Cd", "Se", "Hg", "Se", "Cd", "Se", "Cd", "Se", "Cd", "Se"], "positions_A": [[0.0, 0.0, 1.084], [0.0, 1.527, 3.253], [2.16, 3.054, 3.253], [2.16, 4.582, 1.084], [0.0, 0.0, 5.421], [0.0, 1.527, 7.589], [2.16, 3.054, 7.589], [2.16, 4.582, 5.421], [0.0, 6.109, 1.084], [0.0, 7.636, 3.253], [2.16, 9.164, 3.253], [2.16, 10.691, 1.084], [0.0, 6.109, 5.421], [0.0, 7.636, 7.589], [2.16, 9.164, 7.589], [2.16, 10.691, 5.421], [4.32, 0.0, 1.084], [4.32, 1.527, 3.253], [6.48, 3.054, 3.253], [6.48, 4.582, 1.084], [4.32, 0.0, 5.421], [4.32, 1.527, 7.589], [6.48, 3.054, 7.589], [6.48, 4.582, 5.421], [4.32, 6.109, 1.084], [4.32, 7.636, 3.253], [6.48, 9.164, 3.253], [6.48, 10.691, 1.084], [4.32, 6.109, 5.421], [4.32, 7.636, 7.589], [6.48, 9.164, 7.589], [6.48, 10.691, 5.421]]}, "structure_after_relaxing": {"cell_A": [[8.639, 0.0, 0.0], [0.0, 12.218, 0.0], [0.0, 0.0, 8.681]], "symbols": ["Hg", "Se", "Cd", "Se", "Cd", "Se", "Cd", "Se", "Hg", "Se", "Cd", "Se", "Cd", "Se", "Cd", "Se", "Cd", "Se", "Cd", "Se", "Cd", "Se", "Cd", "Se", "Hg", "Se", "Cd", "Se", "Cd", "Se", "Cd", "Se"], "positions_A": [[0.0, 0.001, 1.085], [-0.0, 1.534, 3.271], [2.164, 3.054, 3.264], [2.16, 4.554, 1.085], [-0.0, -0.002, 5.426], [0.0, 1.534, 7.58], [2.164, 3.054, 7.587], [2.16, 4.581, 5.426], [0.0, 6.114, 1.085], [-0.0, 7.646, 3.271], [2.16, 9.17, 3.26], [2.176, 10.677, 1.085], [-0.0, 6.108, 5.426], [-0.0, 7.647, 7.581], [2.16, 9.17, 7.592], [2.161, 10.693, 5.426], [4.32, 0.008, 1.085], [4.32, 1.522, 3.257], [6.476, 3.054, 3.264], [6.48, 4.554, 1.085], [4.32, 0.003, 5.426], [4.32, 1.522, 7.594], [6.476, 3.054, 7.587], [6.479, 4.581, 5.426], [4.32, 6.113, 1.085], [4.32, 7.644, 3.271], [6.479, 9.17, 3.26], [6.463, 10.677, 1.085], [4.32, 6.107, 5.426], [4.32, 7.644, 7.58], [6.479, 9.17, 7.592], [6.479, 10.693, 5.426]]}}, "superlattice_before_relaxing": {"cell_A": [[8.639, 0.0, 0.0], [0.0, 12.218, 0.0], [0.0, 0.0, 34.901]], "symbols": ["Al", "Sb", "Al", "Sb", "Al", "Sb", "Al", "Sb", "Al", "Sb", "Al", "Sb", "Al", "Sb", "Al", "Sb", "Al", "Sb", "Al", "Sb", "Al", "Sb", "Al", "Sb", "Al", "Sb", "Al", "Sb", "Al", "Sb", "Al", "Sb", "Al", "Sb", "Al", "Sb", "Al", "Sb", "Al", "Sb", "Al", "Sb", "Al", "Sb", "Al", "Sb", "Al", "Sb", "Al", "Sb", "Al", "Sb", "Al", "Sb", "Al", "Sb", "Al", "Sb", "Al", "Sb", "Al", "Sb", "Al", "Sb", "Hg", "Se", "Cd", "Se", "Cd", "Se", "Cd", "Se", "Hg", "Se", "Cd", "Se", "Cd", "Se", "Cd", "Se", "Cd", "Se", "Cd", "Se", "Cd", "Se", "Cd", "Se", "Hg", "Se", "Cd", "Se", "Cd", "Se", "Cd", "Se", "Hg", "Se", "Cd", "Se", "Cd", "Se", "Cd", "Se", "Hg", "Se", "Cd", "Se", "Cd", "Se", "Cd", "Se", "Cd", "Se", "Cd", "Se", "Cd", "Se", "Cd", "Se", "Hg", "Se", "Cd", "Se", "Cd", "Se", "Cd", "Se"], "positions_A": [[0.0, 0.007, 1.096], [0.0, 1.52, 3.288], [2.16, 3.062, 3.288], [2.16, 4.575, 1.096], [0.0, 0.007, 5.481], [0.0, 1.52, 7.673], [2.16, 3.062, 7.673], [2.16, 4.575, 5.481], [0.0, 0.007, 9.865], [0.0, 1.52, 12.058], [2.16, 3.062, 12.058], [2.16, 4.575, 9.865], [0.0, 0.007, 14.25], [0.0, 1.52, 16.442], [2.16, 3.062, 16.442], [2.16, 4.575, 14.25], [0.0, 6.116, 1.096], [0.0, 7.629, 3.288], [2.16, 9.171, 3.288], [2.16, 10.684, 1.096], [0.0, 6.116, 5.481], [0.0, 7.629, 7.673], [2.16, 9.171, 7.673], [2.16, 10.684, 5.481], [0.0, 6.116, 9.865], [0.0, 7.629, 12.058], [2.16, 9.171, 12.058], [2.16, 10.684, 9.865], [0.0, 6.116, 14.25], [0.0, 7.629, 16.442], [2.16, 9.171, 16.442], [2.16, 10.684, 14.25], [4.32, 0.007, 1.096], [4.32, 1.52, 3.288], [6.48, 3.062, 3.288], [6.48, 4.575, 1.096], [4.32, 0.007, 5.481], [4.32, 1.52, 7.673], [6.48, 3.062, 7.673], [6.48, 4.575, 5.481], [4.32, 0.007, 9.865], [4.32, 1.52, 12.058], [6.48, 3.062, 12.058], [6.48, 4.575, 9.865], [4.32, 0.007, 14.25], [4.32, 1.52, 16.442], [6.48, 3.062, 16.442], [6.48, 4.575, 14.25], [4.32, 6.116, 1.096], [4.32, 7.629, 3.288], [6.48, 9.171, 3.288], [6.48, 10.684, 1.096], [4.32, 6.116, 5.481], [4.32, 7.629, 7.673], [6.48, 9.171, 7.673], [6.48, 10.684, 5.481], [4.32, 6.116, 9.865], [4.32, 7.629, 12.058], [6.48, 9.171, 12.058], [6.48, 10.684, 9.865], [4.32, 6.116, 14.25], [4.32, 7.629, 16.442], [6.48, 9.171, 16.442], [6.48, 10.684, 14.25], [8.639, 0.001, 18.624], [8.639, 1.534, 20.81], [2.164, 3.054, 20.803], [2.16, 4.554, 18.624], [8.639, 12.216, 22.964], [8.639, 1.534, 25.119], [2.164, 3.054, 25.126], [2.16, 4.581, 22.964], [8.639, 6.114, 18.624], [8.639, 7.646, 20.809], [2.16, 9.17, 20.798], [2.176, 10.677, 18.624], [8.639, 6.108, 22.964], [8.639, 7.647, 25.119], [2.16, 9.17, 25.13], [2.161, 10.693, 22.964], [4.32, 0.008, 18.624], [4.32, 1.522, 20.796], [6.476, 3.054, 20.803], [6.48, 4.554, 18.624], [4.32, 0.003, 22.964], [4.32, 1.522, 25.133], [6.476, 3.054, 25.126], [6.479, 4.581, 22.964], [4.32, 6.113, 18.624], [4.32, 7.644, 20.809], [6.479, 9.17, 20.798], [6.463, 10.677, 18.624], [4.32, 6.107, 22.964], [4.32, 7.644, 25.119], [6.479, 9.17, 25.13], [6.479, 10.693, 22.964], [8.639, 0.001, 27.305], [8.639, 1.534, 29.491], [2.164, 3.054, 29.484], [2.16, 4.554, 27.305], [8.639, 12.216, 31.645], [8.639, 1.534, 33.8], [2.164, 3.054, 33.806], [2.16, 4.581, 31.645], [8.639, 6.114, 27.305], [8.639, 7.646, 29.49], [2.16, 9.17, 29.479], [2.176, 10.677, 27.305], [8.639, 6.108, 31.645], [8.639, 7.647, 33.8], [2.16, 9.17, 33.811], [2.161, 10.693, 31.645], [4.32, 0.008, 27.305], [4.32, 1.522, 29.477], [6.476, 3.054, 29.484], [6.48, 4.554, 27.305], [4.32, 0.003, 31.645], [4.32, 1.522, 33.814], [6.476, 3.054, 33.806], [6.479, 4.581, 31.645], [4.32, 6.113, 27.305], [4.32, 7.644, 29.49], [6.479, 9.17, 29.479], [6.463, 10.677, 27.305], [4.32, 6.107, 31.645], [4.32, 7.644, 33.8], [6.479, 9.17, 33.811], [6.479, 10.693, 31.645]]}, "superlattice_after_relaxing": {"cell_A": [[8.639, 0.0, 0.0], [0.0, 12.218, 0.0], [0.0, 0.0, 34.901]], "symbols": ["Al", "Sb", "Al", "Sb", "Al", "Sb", "Al", "Sb", "Al", "Sb", "Al", "Sb", "Al", "Sb", "Al", "Sb", "Al", "Sb", "Al", "Sb", "Al", "Sb", "Al", "Sb", "Al", "Sb", "Al", "Sb", "Al", "Sb", "Al", "Sb", "Al", "Sb", "Al", "Sb", "Al", "Sb", "Al", "Sb", "Al", "Sb", "Al", "Sb", "Al", "Sb", "Al", "Sb", "Al", "Sb", "Al", "Sb", "Al", "Sb", "Al", "Sb", "Al", "Sb", "Al", "Sb", "Al", "Sb", "Al", "Sb", "Hg", "Se", "Cd", "Se", "Cd", "Se", "Cd", "Se", "Hg", "Se", "Cd", "Se", "Cd", "Se", "Cd", "Se", "Cd", "Se", "Cd", "Se", "Cd", "Se", "Cd", "Se", "Hg", "Se", "Cd", "Se", "Cd", "Se", "Cd", "Se", "Hg", "Se", "Cd", "Se", "Cd", "Se", "Cd", "Se", "Hg", "Se", "Cd", "Se", "Cd", "Se", "Cd", "Se", "Cd", "Se", "Cd", "Se", "Cd", "Se", "Cd", "Se", "Hg", "Se", "Cd", "Se", "Cd", "Se", "Cd", "Se"], "positions_A": [[0.0, 0.15, 1.067], [0.0, 1.713, 3.242], [2.16, 3.256, 3.325], [2.16, 4.748, 1.142], [-0.0, 0.2, 5.443], [-0.0, 1.713, 7.642], [2.16, 3.254, 7.699], [2.16, 4.767, 5.511], [0.0, 0.201, 9.83], [-0.0, 1.721, 12.014], [2.162, 3.26, 12.096], [2.16, 4.768, 9.893], [-0.0, 0.196, 14.184], [-0.0, 1.777, 16.307], [2.197, 3.236, 16.519], [2.164, 4.764, 14.311], [0.0, 6.259, 1.067], [0.0, 7.822, 3.242], [2.16, 9.366, 3.324], [2.16, 10.857, 1.142], [-0.0, 6.308, 5.444], [-0.0, 7.822, 7.643], [2.16, 9.364, 7.698], [2.16, 10.877, 5.511], [-0.0, 6.309, 9.831], [-0.0, 7.825, 12.02], [2.159, 9.368, 12.093], [2.159, 10.877, 9.893], [-0.0, 6.297, 14.19], [-0.0, 7.866, 16.323], [2.161, 9.369, 16.509], [2.167, 10.886, 14.298], [4.32, 0.15, 1.067], [4.32, 1.712, 3.243], [6.479, 3.256, 3.325], [6.48, 4.748, 1.142], [4.32, 0.2, 5.446], [4.32, 1.712, 7.649], [6.479, 3.254, 7.699], [6.479, 4.767, 5.511], [4.32, 0.201, 9.841], [4.32, 1.719, 12.029], [6.478, 3.26, 12.096], [6.48, 4.768, 9.893], [4.32, 0.225, 14.223], [4.32, 1.678, 16.43], [6.443, 3.236, 16.519], [6.475, 4.764, 14.311], [4.32, 6.259, 1.067], [4.32, 7.822, 3.242], [6.479, 9.366, 3.324], [6.48, 10.857, 1.142], [4.32, 6.308, 5.443], [4.32, 7.822, 7.641], [6.479, 9.364, 7.698], [6.479, 10.877, 5.511], [4.32, 6.308, 9.828], [4.32, 7.829, 12.012], [6.48, 9.368, 12.093], [6.48, 10.877, 9.893], [4.32, 6.305, 14.18], [4.32, 7.862, 16.324], [6.478, 9.369, 16.509], [6.473, 10.886, 14.298], [8.639, 0.075, 18.385], [8.639, 1.297, 20.812], [2.153, 2.823, 20.76], [2.159, 4.432, 18.608], [8.639, 11.996, 22.975], [8.639, 1.312, 25.136], [2.163, 2.844, 25.104], [2.162, 4.356, 22.933], [8.639, 6.14, 18.388], [8.639, 7.396, 20.807], [2.155, 8.914, 20.775], [2.146, 10.537, 18.615], [8.639, 5.886, 22.977], [8.639, 7.425, 25.136], [2.16, 8.959, 25.109], [2.161, 10.468, 22.932], [4.32, -0.086, 18.554], [4.32, 1.304, 20.82], [6.486, 2.823, 20.76], [6.48, 4.432, 18.608], [4.32, -0.215, 22.989], [4.32, 1.304, 25.158], [6.477, 2.844, 25.104], [6.478, 4.356, 22.933], [4.32, 6.143, 18.398], [4.32, 7.406, 20.807], [6.484, 8.914, 20.775], [6.493, 10.537, 18.615], [4.32, 5.891, 22.973], [4.32, 7.424, 25.136], [6.48, 8.959, 25.109], [6.478, 10.468, 22.932], [8.639, -0.203, 27.336], [8.639, 1.307, 29.544], [2.163, 2.833, 29.468], [2.16, 4.336, 27.297], [8.639, 11.978, 31.698], [8.639, 1.367, 33.863], [2.16, 2.985, 33.931], [2.16, 4.349, 31.643], [8.64, 5.911, 27.335], [8.639, 7.422, 29.54], [2.16, 8.95, 29.464], [2.176, 10.458, 27.297], [8.639, 5.871, 31.693], [8.639, 7.474, 33.861], [2.16, 9.093, 33.931], [2.16, 10.459, 31.646], [4.32, -0.201, 27.339], [4.32, 1.296, 29.527], [6.476, 2.833, 29.468], [6.48, 4.336, 27.297], [4.32, -0.237, 31.694], [4.32, 1.366, 33.861], [6.48, 2.985, 33.931], [6.479, 4.349, 31.643], [4.32, 5.91, 27.335], [4.32, 7.419, 29.542], [6.48, 8.95, 29.464], [6.464, 10.458, 27.297], [4.32, 5.871, 31.695], [4.32, 7.475, 33.862], [6.48, 9.093, 33.931], [6.479, 10.459, 31.646]]}, "run_times": ["r²SCAN+rVV10 relaxation of a strained layer in VASP, 2 runs (4 to 32 atoms): 119 to 861 s each on 16 vCPUs (AMD EPYC, Intel Xeon).", "r²SCAN and HSE06 levels of a strained layer in VASP, 2 runs (4 to 32 atoms): 63 to 1,560 s each on 16 vCPUs (AMD EPYC, Intel Xeon).", "r²SCAN levels of a strained layer, without and with spin–orbit coupling, in VASP, 2 runs (4 to 32 atoms): 42 to 1,262 s each on 16 vCPUs (AMD EPYC, Intel Xeon).", "r²SCAN relaxation of the superlattice in VASP (128 atoms): 3,219 s on 60 vCPUs (AMD EPYC)."]}